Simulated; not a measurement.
{"formula": "Y2ZnS4", "space_group": "Fd-3m", "property": "phonon spectrum", "method": {"name": "harmonic phonons by finite displacements in r²SCAN", "program": "The DFT code for the forces and phonopy 4.13 for the interpolation, with our own scripts for the force constants and sums", "known_error": "In our tests of r²SCAN on insulators without moments, the highest optical frequency at Γ, without any longitudinal shift, was typically 1.3% from the measured one (91 crystals) and the entropy at 298 K 1.2% (62), with nine in ten within about 6 and 4%, but one soft polar mode was 30% too low."}, "notes": ["The force constants are from frozen waves at 3 distinct wavevectors, on a superlattice that is at least 15 Å across.", "The LO–TO splitting is from Born charges and ε∞ found by perturbation theory with r²SCAN.", "The optical frequencies at Γ are without the shift of the longitudinal modes.", "The sums over the modes are given whether or not the crystal survives to each temperature, and leave out anharmonicity and thermal expansion.", "An instability between the calculated wavevectors could be missed, as could a weak one to a uniform strain.", "The Debye temperature is that of a Debye spectrum with the same mean frequency, and can lie far from the usual one, which rests on the sound waves.", "The dispersion's lines are in the reciprocal axes of the conventional cell, and run from Γ up to the wave that doubles the primitive cell. A point with * is interpolated, which is least sure for the lowest branches, and can make a real mode imaginary. At ζ = 0 the longitudinal modes have their shift for that direction.", "The remaining notes are on the crystal's structure and ground state.", "A real form can lie above another if it is made at high pressure or temperature. DFT can also misrank two forms, as r²SCAN puts rutile above anatase, and hcp Co above bcc."], "caution": "The crystal's structure or ground state is in some doubt; see the notes after the results.", "values": {"has_imaginary_modes": false, "highest_frequency_cm-1": 352, "optical_frequencies_at_gamma_cm-1": [62, 62, 62, 106, 106, 106, 120, 120, 124, 124, 124, 192, 192, 192, 200, 200, 200, 203, 203, 203, 203, 203, 216, 216, 216, 232, 243, 243, 243, 246, 246, 280, 280, 280, 288, 288, 288, 329, 341], "highest_longitudinal_frequency_at_gamma_cm-1": 345, "frequencies_at_zone_boundary_cm-1": {"L": [56, 56, 57, 72, 72, 97, 97, 103, 111, 111, 123, 133, 147, 147, 148, 175, 175, 203, 203, 203, 203, 209, 211, 214, 221, 221, 224, 224, 236, 236, 255, 255, 260, 265, 276, 276, 277, 277, 304, 320, 328, 352], "X": [66, 66, 71, 71, 98, 98, 102, 102, 103, 103, 135, 135, 141, 141, 156, 156, 183, 183, 203, 203, 206, 206, 223, 223, 223, 223, 226, 226, 235, 235, 262, 262, 269, 269, 270, 270, 279, 279, 316, 316, 329, 329]}, "dispersion_cm-1": {"(ζ, 0, 0)": {"ζ = 0": [0, 0, 0, 62, 62, 62, 106, 106, 108, 120, 120, 124, 124, 124, 192, 192, 195, 200, 200, 203, 203, 203, 203, 203, 216, 216, 216, 232, 243, 243, 243, 246, 246, 246, 280, 280, 288, 288, 288, 329, 341, 345], "ζ = 1/2*": [46, 46, 67, 67, 75, 79, 96, 107, 107, 110, 114, 125, 125, 143, 178, 178, 185, 202, 204, 204, 204, 212, 213, 213, 214, 220, 220, 223, 238, 243, 247, 247, 255, 259, 275, 275, 287, 287, 299, 325, 329, 345], "ζ = 1": [66, 66, 71, 71, 98, 98, 102, 102, 103, 103, 135, 135, 141, 141, 156, 156, 183, 183, 203, 203, 206, 206, 223, 223, 223, 223, 226, 226, 235, 235, 262, 262, 269, 269, 270, 270, 279, 279, 316, 316, 329, 329]}, "(ζ, ζ, 0)": {"ζ = 0": [0, 0, 0, 62, 62, 62, 106, 106, 108, 120, 120, 124, 124, 124, 192, 192, 195, 200, 200, 203, 203, 203, 203, 203, 216, 216, 216, 232, 243, 243, 243, 246, 246, 246, 280, 280, 288, 288, 288, 329, 341, 345], "ζ = 1/2*": [52, 64, 69, 70, 80, 95, 96, 102, 105, 108, 116, 127, 137, 150, 166, 173, 176, 199, 205, 206, 207, 208, 212, 215, 218, 218, 223, 226, 236, 237, 253, 257, 262, 263, 272, 276, 280, 283, 303, 324, 326, 346], "ζ = 1": [66, 66, 71, 71, 98, 98, 102, 102, 103, 103, 135, 135, 141, 141, 156, 156, 183, 183, 203, 203, 206, 206, 223, 223, 223, 223, 226, 226, 235, 235, 262, 262, 269, 269, 270, 270, 279, 279, 316, 316, 329, 329]}, "(ζ, ζ, ζ)": {"ζ = 0": [0, 0, 0, 62, 62, 62, 106, 106, 108, 120, 120, 124, 124, 124, 192, 192, 195, 200, 200, 203, 203, 203, 203, 203, 216, 216, 216, 232, 243, 243, 243, 246, 246, 246, 280, 280, 288, 288, 288, 329, 341, 345], "ζ = 1/4*": [36, 36, 59, 71, 71, 74, 103, 103, 108, 108, 109, 122, 138, 138, 183, 184, 184, 200, 200, 204, 204, 205, 212, 212, 215, 220, 222, 222, 240, 240, 249, 249, 250, 256, 276, 276, 286, 286, 297, 325, 333, 350], "ζ = 1/2": [56, 56, 57, 72, 72, 97, 97, 103, 111, 111, 123, 133, 147, 147, 148, 175, 175, 203, 203, 203, 203, 209, 211, 214, 221, 221, 224, 224, 236, 236, 255, 255, 260, 265, 276, 276, 277, 277, 304, 320, 328, 352]}}, "density_of_states": {"bin_width_cm-1": 20, "percent_of_modes": [0, 0, 2, 8, 5, 9, 5, 5, 4, 3, 19, 10, 6, 12, 3, 3, 5, 2]}, "mean_frequency_cm-1": 194, "mean_frequency_by_element_cm-1": {"Y": 151, "Zn": 127, "S": 232}, "debye_temperature_of_the_mean_frequency_K": 372, "widest_gap_cm-1": 0, "zero_point_energy_meV_per_atom": 36.0, "vibrational_free_energy_meV_per_atom": {"50 K": 36, "100 K": 33, "200 K": 16, "298 K": -10, "600 K": -134, "1000 K": -357}, "vibrational_entropy_J_per_K_mol_atoms": {"50 K": 2.7, "100 K": 9.3, "200 K": 21.5, "298 K": 30.4, "600 K": 47.0, "1000 K": 59.6}, "isochoric_heat_capacity_J_per_K_mol_atoms": {"50 K": 5.6, "100 K": 13.8, "200 K": 20.9, "298 K": 23.0, "600 K": 24.4, "1000 K": 24.8}, "isochoric_specific_heat_at_298_K_J_per_g_K": 0.433, "mean_on_site_force_constant_N_per_m": {"Y": 149, "Zn": 71, "S": 109}, "rms_displacement_along_one_axis_at_298_K_Å": {"Y": 0.091, "Zn": 0.103, "S": 0.092}, "rms_displacement_along_one_axis_at_0_K_Å": {"Y": 0.041, "Zn": 0.048, "S": 0.052}}, "structure": {"origin_choice": 2, "cell": {"a": 10.974}, "sites": [["Y", "16c", 0, 0, 0], ["Zn", "8b", 0.375, 0.375, 0.375], ["S", "32e", 0.2489, 0.2489, 0.2489]], "relaxed_in": "r²SCAN", "starting_structure": "a calculated one from the Materials Project"}, "ground_state": {"method": "r²SCAN", "program": "dft", "energy_above_hull_meV_per_atom": 59, "magnetic_order": "none"}, "notes_on_the_results": {"notes": ["The zone's boundary is listed only where a wave doubles the cell. The softest mode there has 59% of its kinetic energy on Y, 31% on S and 10% on Zn, and moves the atoms mostly across the wavevector.", "The spectrum has no gap wider than 6 cm⁻¹.", "The remaining notes are on the crystal's structure and ground state.", "Another structure of this formula, one from the Materials Project in space group Pnma, lies 42 meV per atom below the crystal.", "At its size, the gap in r²SCAN is typically 20 to 40% too narrow, by our tests, and can be under half the real one."]}, "run_times": {"this_property": ["r²SCAN single point, 5 runs (14 atoms, 4×4×4 k-mesh): 12 to 30 s each on 4 vCPUs (AMD EPYC), summing to 2.2 min.", "r²SCAN single point, 10 runs (28 atoms, 32 k-points): 16 to 25 s each on 16 vCPUs (AMD EPYC), summing to 3.1 min.", "r²SCAN DFPT permittivity and Born charges with their ground state (14 atoms, 4×4×4 k-mesh, further k-points of its own for the field's response): 22 s on 16 vCPUs (AMD EPYC).", "phonopy, phonon spectrum and thermal properties from given force constants (14 atoms): 4 s on 4 vCPUs (Intel Xeon).", "phonopy, phonon density of states from given force constants (14 atoms): 2 s on 4 vCPUs (Intel Xeon).", "phonopy, phonon dispersion from given force constants (14 atoms): 1 s on 4 vCPUs (Intel Xeon).", "Together these used 64 vCPU-minutes."]}}